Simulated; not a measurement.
{"formula": "NiIn2S4", "space_group": "Imma", "property": "effective masses", "method": {"name": "r²SCAN without spin–orbit coupling or phonons, as the bare bands' conductivity masses, averaged over each edge's carriers at 300 K", "program": "The DFT code and BoltzTraP2 26.3.1", "known_error": "We have no test on magnets, whose masses depend strongly on the functional."}, "notes": ["A carrier's mass is the harmonic mean over directions.", "The distance to the next band is the least at one k-point, among the states within 0.1 eV of the edge.", "Spin–orbit coupling on its heavy atoms can change the masses markedly.", "The moments are held in their order, which a real crystal may have lost at 300 K. Another order, even of nearly the same energy, can halve or double a heavy mass.", "The remaining notes are on the crystal's structure and ground state.", "r²SCAN can choose the wrong magnetic order, or give one to a crystal that really has none."], "caution": "The crystal's structure or ground state is in some doubt; see the notes after the results.", "structure": {"cell": {"a": 7.426, "b": 7.523, "c": 10.489}, "sites": [["Ni", "4c", 0.25, 0.25, 0.25], ["In", "4a", 0, 0, 0], ["In", "4e", 0, 0.25, 0.6332], ["S", "8h", 0, 0.0349, 0.2458], ["S", "8i", 0.2407, 0.25, 0.018]], "relaxed_in": "r²SCAN", "starting_structure": "a calculated one from the Materials Project"}, "values": {"electron_mass_mₑ": 0.35, "electron_masses_by_direction_mₑ": {"along a": 0.31, "along c": 0.37, "along b": 0.38}, "electron_density_of_states_mass_mₑ": 0.31, "effective_density_of_conduction_states_at_300_K_per_cm3": 4.3e+18, "distance_to_the_next_conduction_band_of_its_spin_eV": 0.0, "hole_mass_mₑ": 1.0, "hole_masses_by_direction_mₑ": {"along b": 0.57, "along a": 0.95, "along c": 15}, "hole_density_of_states_mass_mₑ": 2.1, "effective_density_of_valence_states_at_300_K_per_cm3": 7.6e+19, "distance_to_the_next_valence_band_of_its_spin_eV": 0.0}, "ground_state": {"method": "r²SCAN", "program": "dft", "energy_above_hull_meV_per_atom": 0, "magnetic_order": "antiferromagnetic"}, "notes_on_the_results": {"notes": ["The magnetic cell is twice as large as the crystal's primitive cell. That folds the bands, so the next band can be the same one, brought from another wavevector.", "The remaining notes are on the crystal's structure and ground state.", "Without a U, the gap in r²SCAN of a compound with moments on an open d shell can be several times too narrow."]}, "run_times": {"this_property": ["r²SCAN single point with band energies, 6 runs (28 atoms, 72 k-points, spin-polarised): from 36 s (bands at 26 k-points) to 2.3 min (bands at 320 k-points) on 16 vCPUs (AMD EPYC), summing to 9.3 min.", "BoltzTraP2, band interpolation and Boltzmann transport (28 atoms, 18 bands, 487 irreducible k-points): 11 s on 4 vCPUs (AMD EPYC).", "Together these used 2.5 vCPU-hours."]}}